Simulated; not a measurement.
{"formula": "GdFeO3", "space_group": "Pnma", "property": "the elastic constants, and the bulk, shear and Young's moduli, in a hybrid", "method": {"name": "small strains in a hybrid, starting from the crystal as relaxed in r²SCAN0", "program": "dft", "run_in": "r²SCAN0", "as_run": ["The DFT code strained the relaxed crystal in r²SCAN0. Its stresses aren't corrected for its coarse k-mesh, since we make no such correction for a magnetic insulator."], "in_general": "The crystal is strained slightly along each independent direction, in the hybrid that relaxed it and its own magnetic order. Each cell's atoms are relaxed on a coarse k-mesh, and r²SCAN's change of stress on a fine one corrects for that, except in a magnetic or correlated insulator, or where a strain nearly closes r²SCAN's gap. The moduli are Hill's means at 0 K. The DFT code relaxes the crystal and each strained cell's atoms, and gives the stresses. Our own scripts combine them and fit the constants."}, "notes": ["The DFT code strained the relaxed crystal in r²SCAN0. Its stresses aren't corrected for its coarse k-mesh, since we make no such correction for a magnetic insulator."], "structure": {"cell": {"a": 5.579, "b": 7.643, "c": 5.329}, "sites": [["Gd", "4c", 0.062, 0.25, 0.484], ["Fe", "4a", 0, 0, 0], ["O", "4c", 0.467, 0.25, 0.6008], ["O", "8d", 0.1998, 0.5526, 0.6982]], "relaxed_in": "r²SCAN0", "starting_structure": "a measured one from the Crystallography Open Database"}, "values": {"bulk_modulus_in_GPa": 206, "shear_modulus_in_GPa": 97, "Young's_modulus_in_GPa": 252}, "notes_on_the_results": {"notes": ["Elastic constants in GPa (atoms relaxed under strains of about 1%, x along a and y in the plane of a and b): C₁₁ = 316, C₁₂ = 149, C₁₃ = 154, C₂₂ = 317, C₂₃ = 141, C₃₃ = 329, C₄₄ = 103, C₅₅ = 89.9, C₆₆ = 127.", "A polycrystal, by Hill's mean: bulk modulus 206 GPa, shear modulus 97.4 GPa, Young's modulus 252 GPa, Poisson's ratio 0.30."]}, "run_times": {"this_calculation": ["r²SCAN0 relaxation in a fixed cell for the elastic constants, 7 runs (20 atoms, 24 k-points, spin-polarised): from 8.1 min (4 steps) to 49 min (7 steps) on 16 vCPUs, summing to 3.1 h."]}}